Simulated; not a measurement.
{"formula": "Ba3AgAs4", "space_group": "Immm", "property": "electric field gradients and quadrupole couplings", "method": {"name": "r²SCAN+rVV10", "program": "dft", "known_error": "In our tests on 74 crystals, 83 quadrupole couplings of various elements lay typically 10% from the measured ones, and within 25% four times in five, though small ones can be far off."}, "notes": ["The gradients are for atoms at rest. Vzz is the tensor's principal value of largest size. A coupling is the size of eQVzz/h, for the isotope's tabulated quadrupole moment Q (Stone, IAEA, INDC(NDS)-0833, 2021). A site's number counts its element's sites in the structure's order."], "caution": "Some of these results are doubtful; see the notes after them.", "values": {"sites": {"Ba1": {"Vzz_1e21_V_per_m2": -5.32, "asymmetry": 0.2, "isotope": "137Ba", "quadrupole_coupling_size_MHz": 30.3, "highest_NQR_line_MHz": 15.3}, "Ba2": {"Vzz_1e21_V_per_m2": -2.04, "asymmetry": 0.16, "isotope": "137Ba", "quadrupole_coupling_size_MHz": 11.6, "highest_NQR_line_MHz": 5.84}, "Ag": {"Vzz_1e21_V_per_m2": 10.0, "asymmetry": 0.18}, "As": {"Vzz_1e21_V_per_m2": 22.8, "asymmetry": 0.81, "Vzz_axis": "along b (towards a neighbouring As)", "isotope": "75As", "quadrupole_coupling_size_MHz": 171, "highest_NQR_line_MHz": 94.4}}}, "structure": {"cell": {"a": 4.995, "b": 5.986, "c": 16.822}, "sites": [["Ba", "2a", 0, 0, 0], ["Ba", "4j", 0.5, 0, 0.3083], ["Ag", "2c", 0.5, 0.5, 0], ["As", "8l", 0, 0.2957, 0.38]], "relaxed_in": "r²SCAN+rVV10", "starting_structure": "a calculated one from the Alexandria database"}, "ground_state": {"method": "r²SCAN+rVV10", "program": "dft", "energy_above_hull_meV_per_atom": 105, "magnetic_order": "none"}, "notes_on_the_results": {"notes": ["By Löwdin's projections, As's p orbital along the axis of Vzz holds 0.98 electrons, and the two across it 1.39 each on average. These counts move charge from anions to cations, so they compare only between sites with like neighbours, and to about 0.03 electron. In our tests such counts followed large changes of a gradient, but not always those of about 10%.", "At Ba1, Ba2 and Ag, a coarser mesh of k-points may change the gradient by up to a quarter, or by 0.04 × 10²¹ V/m² where it is small.", "Where the asymmetry is near 1, Vzz's sign and axis say little."]}, "run_times": {"this_property": ["r²SCAN+rVV10 single point with electric field gradients, 2 runs (8 atoms): 20 s (1,875 k-points) and 21 s (784 k-points) on 16 vCPUs.", "r²SCAN+rVV10 single point (8 atoms, 392 k-points): 18 s on 16 vCPUs (Intel Xeon).", "Together these used 16 vCPU-minutes."]}}